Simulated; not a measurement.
{"subject": "Segregation of O as an interstitial to the coincidence interface of Al-terminated θ-CuAl2(001) with O-terminated α-quartz SiO2(0001)", "series": ["Guests as interstitials at the coincidence interface of Al-terminated θ-CuAl2(001) with O-terminated α-quartz SiO2(0001), in which the guest changes", "O as an interstitial at the interfaces of CuAl2 (θ phase), in which the other material or the faces that meet changes"], "method": "Plane-wave PAW r²SCAN, at a cutoff of 540 eV, with no spin–orbit coupling, zero-point energy or entropy. The periodic cell has 175 sites and one guest for every 1.08 nm² of the interface, 8.5 Å from its images. Its size is fixed, and its second interface, whose atoms are held, is 12.2 Å away across the CuAl2. The learned potential PET-MAD proposed forms at the interface from 66 starts. r²SCAN relaxed 7 of those forms, mostly the likeliest to be lowest. The perfect crystal, in a cell of 96 sites, was searched likewise. One of the forms at the interface came instead from our search for this guest's hops. The potential also started the guest on the host's sites, with that atom pushed into a hole or onto the face, and in further holes. Forms that DFT found lower from those are included. Throughout, the perfect crystal included, the guest is an added atom. It may prefer another sort of site, which isn't compared here. A guest beside a vacancy wasn't tried, and a large one may lie lower there. Nor was it tried on the sites of the SiO2 or inside that, where it may lie lower. Relaxations ran to 0.015 eV/Å, looser than the program's default, on 4 k-points with a Gaussian smearing of 0.25 eV. Each energy is a single point on 22 k-points, at a smearing of 0.15 eV, with a search for lower electronic states, extrapolated to no smearing. In those the program solves a few k-points and interpolates to the rest, which isn't its default, and the search's trials take a coarser mesh. The other cells' meshes are about as dense. The other methods are such single points on r²SCAN's lowest structures, scaled to their own volume of CuAl2: PBEsol (510 eV, lengths × 1.0011) and RPBE (510 eV, lengths × 1.0199). Neighbours are an element's atoms up to 1.25 times as far as its nearest. A Bader charge is left out where the program warned that the basins are ill-defined. A segregation energy is a form's energy less that of the guest's lowest form in the perfect crystal, so a negative one means that the interface binds it. Whether the guest would dissolve or precipitate isn't tested.", "known_errors": "In our tests on 6 cases at interfaces, twice the area moved the lowest segregation energy by 0.04 eV on average (8% of the mean size, and at most 0.11 eV), and the change in the work of separation by 0.07 eV on average (8% of the mean size, and at most 0.18 eV). Harder searches on other potentials found a form over 0.05 eV lower, in the bulk or at the interface, in none of 20 random cases, and on the faces in 4 of 20. None of those tests had a compound wire or SiO2. An added guest in a conducting compound has many forms. ", "lab_check": "Too few measurements could be compared to pass or fail our segregation energies at interfaces. Against the only one, a loosely measured enthalpy at Al's interface with Al₂O₃, r²SCAN bound the guest too weakly, by 57% of the measured size.", "clean_interface": {"method": "r²SCAN", "surface_cells_of_wire_and_partner": [3, 5], "angle_between_their_shortest_lattice_vectors_deg": 15.0, "wire_strain_percent": 0, "partner_principal_strains_percent": [3.5, -0.4], "wire_thickness_A": 12.2, "partner_thickness_A": 10.4, "wire_atoms_in_a_full_layer": 18, "wire_atoms_added_at_the_interface": 0, "wires_outer_layers": [{"atoms": 18, "spacing_from_the_partners_first_layer_A": 1.9}], "pairs_across_the_interface": {"Al-O": {"shortest_A": 1.76, "within_2.24_A": {"pairs_per_nm2": 16.7, "mean_A": 1.89}}, "Al-Si": {"shortest_A": 2.87}, "Cu-O": {"shortest_A": 3.07}, "Cu-Si": {"shortest_A": 4.09}}, "work_of_separation_J_m2": 5.77, "work_of_adhesion_against_a_perfect_face_J_m2": 5.77, "work_of_parting_one_layer_within_the_wire_J_m2": 2.42, "bonds_that_the_partners_bare_face_formed_A": {"O-O": [1.45, 1.6, 1.61, 1.61]}, "partner": "Every layer of it has distorted, by 0.38 to 1.07 Å.", "found_by": "learned potentials' searches over translations and the number of the wire's formula units, with the lowest forms relaxed in r²SCAN. The orientation and termination were chosen, and the interface was kept sharp."}, "in_the_perfect_crystal": [{"form": "interstitial", "r²SCAN": {"nearest_site_of_the_clean_cell_A": 1.81, "guest_to_neighbours_A": {"Al": [1.92, 1.92, 1.92, 1.92]}, "guest_Voronoi_volume_A3": 10.5, "largest_move_of_the_host_A": 0.2}}], "at_the_interface": [{"form": "interstitial, with an atom of Cu pushed out of its site, 0.6 Å from the plane", "such_places_per_nm2": 0.93, "r²SCAN": {"site_without_the_guest": {"neighbours": "7 Al at a mean 2.58 Å, 1 Cu at a mean 2.49 Å and 4 O at a mean 3.64 Å", "Voronoi_volume_A3": 15.2}, "guest_to_the_pushed_atom_A": 3.67, "guest_off_that_site_A": 1.77, "guest_to_neighbours_A": {"Al": [1.75, 1.82, 1.83]}, "guest_Voronoi_volume_A3": 13.6, "largest_move_of_the_host_but_for_the_pushed_atom_A": 0.93, "segregation_energy_eV": -1.43}}, {"form": "interstitial, 0.2 Å from the plane", "such_places_per_nm2": 0.93, "r²SCAN": {"nearest_site_of_the_clean_cell_A": 1.43, "guest_to_neighbours_A": {"Al": [1.78, 1.86, 1.89]}, "guest_Voronoi_volume_A3": 13.8, "largest_move_of_the_host_A": 0.48, "guest_Bader_charge_e": -1.8, "segregation_energy_eV": -1.08}}, {"form": "interstitial, 0.5 Å from the plane", "such_places_per_nm2": 0.93, "r²SCAN": {"nearest_site_of_the_clean_cell_A": 1.6, "guest_to_neighbours_A": {"Al": [1.75, 1.75], "Cu": [2.08]}, "guest_Voronoi_volume_A3": 13.1, "largest_move_of_the_host_A": 0.43, "segregation_energy_eV": -0.98}}, {"form": "interstitial, 0.4 Å from the plane", "such_places_per_nm2": 0.93, "r²SCAN": {"nearest_site_of_the_clean_cell_A": 1.59, "guest_to_neighbours_A": {"Al": [1.78, 1.81, 1.83]}, "guest_Voronoi_volume_A3": 12.1, "largest_move_of_the_host_A": 0.23, "segregation_energy_eV": -0.95}}, {"form": "interstitial, on the plane", "such_places_per_nm2": 0.93, "r²SCAN": {"nearest_site_of_the_clean_cell_A": 1.56, "guest_to_neighbours_A": {"Al": [1.7, 1.7]}, "guest_Voronoi_volume_A3": 16.8, "largest_move_of_the_host_A": 0.53, "segregation_energy_eV": -0.89}}, {"form": "interstitial, 0.3 Å from the plane", "such_places_per_nm2": 0.93, "r²SCAN": {"nearest_site_of_the_clean_cell_A": 1.3, "guest_to_neighbours_A": {"Al": [1.74, 1.77, 1.89]}, "guest_Voronoi_volume_A3": 12.6, "largest_move_of_the_host_A": 0.85, "guest_Bader_charge_e": -1.79, "segregation_energy_eV": -0.73}}], "lowest_form": {"segregation_energy_eV": {"r²SCAN": -1.43, "PBEsol": -1.11, "RPBE": -1.41}, "agreement": "The methods agree on the sign. In r²SCAN, PBEsol and RPBE the interface binds the guest. They span 0.32 eV, or 22% of the largest."}, "cohesion": {"method": "The cell is parted between its two materials by 13 Å of vacuum, with a dipole correction, and relaxed. The change in the work of separation is the guest's energy on the faces less that in its lowest form at the interface (Rice and Wang's measure), so a positive one strengthens it and a negative one embrittles it. This is ideal brittle parting, with no plasticity, and it matters only as far as the guest gathers there. r²SCAN relaxed 4 of the potential's forms on the faces. The two materials stay joined at the cell's second interface.", "lab_check": "This sort missed its lab check, of the sign of a guest's effect on adhesion. With the guest in the lowest form that counted on either face, r²SCAN (in some cases r²SCAN+rVV10) had the right sign in 12 of 13 cases where it lowers a measured adhesion, and in 6 of 11 where it raises one (3 of 11 before we found values on oxides' faces unsound, and stopped counting them). With the guest kept on the wire's face those were 9 of 13 and 9 of 11. Most of the measurements are loose, and a bare face can be far more reactive than a real one.", "doubts": ["The bare oxygen-rich face is far more reactive than a real one, and the lowest way of pairing its oxygens wasn't searched for.", "Some of these results are doubtful; see the notes after them."], "with_the_guest_on_the_face_of_the_wire": {"form": "added, 0.9 Å beyond the outermost plane of the face of CuAl2", "r²SCAN": {"guest_to_neighbours_A": {"Al": [1.83, 1.83, 1.95]}, "largest_move_of_the_host_A": 0.52, "guest_Bader_charge_e": -1.81, "change_in_work_function_eV": -0.04, "segregation_energy_eV": -0.7}, "change_in_work_of_separation_eV_per_guest": {"r²SCAN": 0.73, "PBEsol": 0.39, "RPBE": 0.61}, "at_this_coverage": {"r²SCAN": {"J_m2": 0.11, "percent_of_the_clean_work": 1.9}}, "agreement": "The methods agree on the sign. In r²SCAN, PBEsol and RPBE it raises the work of this parting, which may not be the easiest. They span 0.34 eV, or 47% of the largest."}, "with_the_guest_on_the_face_of_the_other_material": "No value is given. That parting may be the easier one.", "notes_on_the_results": {"doubts": ["In r²SCAN, PBEsol and RPBE, on the faces, the cell without the guest is magnetic, and the guest can change its moments.", "The clean CuAl2 parts more easily within itself, so this isn't where the joint would break, and its own atoms may also gain by staying on the other face.", "So its faces are metastable, and the value of a guest that disturbs them is unsure by up to about 2.6 eV."]}}, "structure": {"about": "The lowest form at the interface, relaxed in r²SCAN, in Å, from the guest outwards. The interface is normal to z.", "cell": [[6.001, 6.001, 0.0], [-12.001, 6.001, 0.0], [0.117, 0.661, 22.618]], "atoms": "O 0.00 0.00 0.00; Al -1.53 0.78 -0.35; Al 1.60 0.87 0.07; Al 0.68 -1.65 0.40; O 2.12 -0.60 1.04; O -1.40 2.25 0.78; O 0.15 -1.99 2.01; O 1.19 2.32 1.17; Si -0.27 2.41 1.95; Al 0.94 0.78 -2.89; O -0.38 1.25 3.05; Si -1.34 -2.23 2.47; Cu 0.67 -3.43 -1.13; O -2.26 -2.70 1.18; Cu 2.76 1.89 -1.65; Al -2.16 -0.27 -3.06; O -1.97 -0.86 3.09; Cu -2.97 1.72 -1.86; Al 1.98 -2.13 -2.78; Si 3.30 -0.98 2.11; Al -1.44 -3.78 -0.13; Al -0.97 2.69 -2.91; Cu -0.09 -1.20 -3.95; Al -1.97 3.60 -0.52; Al -4.14 0.16 -0.29; Si -1.12 0.16 4.02; Al -1.14 -3.17 -2.81; Al -3.80 -2.40 0.15; O -0.47 3.87 2.57; O 3.63 0.34 2.95; Al 3.89 -0.22 -2.72; O 4.53 -1.39 1.10; O -0.01 -0.67 4.83; O 3.06 -2.21 3.09; O -4.49 1.74 0.85; O -1.27 -3.39 3.59; Al 4.47 -2.76 -0.20; Cu 2.91 1.83 -4.06; Cu 2.95 -4.24 -1.47; Al -4.12 -2.14 -2.80; Al -4.55 2.90 -0.62; Al -1.06 0.90 -5.28; Al 5.50 -0.08 0.21; Cu -3.13 1.80 -4.17; O -2.13 0.89 5.02; Al 1.91 -0.20 -5.23; O 1.81 -4.47 2.84; O 2.47 2.01 4.65; Si 2.48 -3.47 3.91; Si 3.88 1.39 4.16; Al -5.11 0.82 -2.82; O 1.42 -2.94 4.99; Al 0.86 2.80 -5.23; Al -2.13 -2.16 -5.26; Si 0.60 -1.82 5.80; Al 0.80 -3.24 -5.12; O -5.58 0.35 2.74; Si -5.68 1.75 1.98; Cu -6.07 -1.05 -1.34; Al -3.96 3.91 -3.10; Cu 5.98 -1.48 -1.67; Cu 2.86 -4.24 -3.96; O -4.62 -1.55 4.29; Cu -0.18 -1.14 -6.44; Si 1.84 3.32 5.35; Al -4.06 -0.32 -5.17; Al 4.91 -3.32 -2.90; O 0.52 2.71 6.05; Al 3.77 -2.11 -5.17; O -3.86 2.86 4.86; Al -2.16 3.88 -5.23; Si -3.02 1.93 5.86; Si -5.95 -0.98 3.57; O 1.61 -1.04 6.78; O -5.66 2.99 2.99; O -0.57 -2.63 6.57; O 4.67 0.67 5.34; O 7.13 -0.21 1.00; Cu 5.84 -1.21 -4.07; Al 4.92 0.86 -5.22; O -3.09 -1.94 6.32; O -6.97 1.92 0.98; Cu 2.88 1.87 -6.47; O 3.66 -4.28 4.69; Cu -6.12 -1.20 -3.93; Al 6.81 0.77 -2.81; Cu -3.11 1.85 -6.53; Si -4.91 3.84 4.15; Al 0.78 0.98 -7.46; O -2.03 2.86 6.74; Al -7.61 0.37 0.12; Si -0.51 2.84 7.27; Al -5.20 2.74 -5.24; Si -1.88 -2.12 7.38; Al 1.80 -2.22 -7.38; Al -2.24 -0.17 -7.61; O -4.08 1.13 6.80; Al 8.01 -0.50 -0.68; O 6.00 -1.61 5.19; Cu 2.86 -4.21 -6.35; O -1.37 -0.76 8.06; Si 5.38 -0.50 6.20; Al -1.23 2.91 -7.63; O 4.24 -1.21 7.09; Si 2.82 -1.03 7.85; Al 3.71 -0.22 -7.55; Al -1.18 -3.07 -7.75; O -0.32 1.63 8.29; Si 8.16 0.07 2.25; O -7.10 -0.63 4.64; Al -8.07 -0.18 -2.75; O -8.37 -0.11 1.67; O 7.89 -0.96 3.46; Al -7.10 0.81 -5.17; Cu 5.80 -1.14 -6.56; Cu -0.10 -0.81 -8.91; Cu -6.15 -1.21 -6.38; Al -5.06 0.71 -7.38; O -3.00 5.68 6.32; O -0.09 4.25 7.97; Al 0.73 -5.00 -7.52; O 2.80 0.37 8.64; Si -1.09 0.45 9.11; Al -4.26 -2.20 -7.85; Al -4.10 3.87 -7.45; Si -5.48 1.42 7.54; Al 4.94 -3.33 -7.34; Al 7.87 -0.23 -5.26; O -6.72 1.03 6.62; O 2.58 -2.20 8.91; Cu 2.81 1.73 -8.97; Si -7.81 0.47 5.57; O 3.55 2.86 8.46; O 6.55 0.15 7.11; Cu 0.20 2.30 -9.47; O 2.78 -4.71 8.25; O -2.53 0.91 9.60; Cu -1.87 1.14 -9.84; Cu 2.82 -4.14 -8.79; Si 3.20 1.67 9.49; O -5.56 2.95 8.01; Al -2.26 -1.65 -9.89; Al 2.19 -1.79 -9.89; O -0.06 0.10 10.30; Cu -4.06 -0.01 -9.64; O -5.50 0.58 8.97; Si 2.75 -3.70 9.51; O -3.92 4.81 8.74; Cu 4.20 -0.56 -9.89; O 1.91 2.10 10.44; Cu -6.22 -1.09 -8.97; Al 0.63 0.42 -11.06; Si 8.08 -0.02 7.63; Cu -0.05 -2.18 -10.90; Si -5.91 -1.00 9.37; Al -8.16 -0.18 -7.64; Si -5.01 3.75 9.31; Al -3.99 0.77 10.47; O -4.51 -1.16 10.22; O 1.48 -4.13 10.40; Cu 6.07 -2.14 -9.30; Al -1.61 3.69 -10.63; Al 1.17 -4.29 -10.52; O -1.16 4.79 10.31; Al -6.23 1.42 -9.47; Al -3.99 2.40 -10.44; O 4.45 1.49 10.48; O -4.34 2.69 10.38; Al 1.79 2.99 -11.07; O 5.78 -1.48 10.08; Al 4.55 1.84 -10.66; O 4.07 -3.64 10.46; Al 4.57 -2.85 -11.25; Al 8.06 -0.87 -9.70; Cu 6.18 -0.48 -11.29; Cu -8.04 0.28 -10.35"}, "run_times": ["relaxations with the learned potential PET-MAD, which propose the guest's sites, 4 runs (96 to 175 atoms): 193 to 820 s each on 16 vCPUs (AMD EPYC, AMD EPYC 9755).", "r²SCAN relaxation, 15 runs (96 to 176 atoms): 90 to 889 s each on 8 vCPUs (AMD EPYC, AMD EPYC 9755, Intel Xeon).", "r²SCAN single point, with a search for lower electronic states, in the DFT code, 2 runs (96 to 97 atoms): 303 to 489 s each on 8 vCPUs (AMD EPYC).", "PBEsol stresses of the perfect crystal, for its lattice, in the DFT code (6 atoms): 51 s on 16 vCPUs (AMD EPYC).", "PBEsol single point, with a search for lower electronic states, in the DFT code, 2 runs (96 to 97 atoms): 140 to 204 s each on 8 vCPUs (AMD EPYC).", "RPBE stresses of the perfect crystal, for its lattice, in the DFT code (6 atoms): 49 s on 16 vCPUs (AMD EPYC).", "RPBE single point, with a search for lower electronic states, in the DFT code, 2 runs (96 to 97 atoms): 136 to 281 s each on 8 vCPUs (AMD EPYC).", "r²SCAN single point, with a search for lower electronic states, in the DFT code, 6 runs (175 to 176 atoms): 36 to 112 s each on one H100.", "r²SCAN single point, with a search for lower electronic states, in the DFT code, 5 runs (176 atoms): 633 to 726 s each on 16 vCPUs (AMD EPYC).", "PBEsol single point, with a search for lower electronic states, in the DFT code, 3 runs (176 atoms): 23 to 56 s each on one H100.", "PBEsol single point, with a search for lower electronic states, in the DFT code, 2 runs (175 atoms): 20 to 58 s each on one H200.", "RPBE single point, with a search for lower electronic states, in the DFT code, 4 runs (175 to 176 atoms): 30 to 84 s each on one H100.", "r²SCAN relaxation (175 atoms): 36 s on one H200.", "r²SCAN relaxation, 8 runs (175 to 176 atoms): 34 to 62 s each on one H100.", "RPBE single point, with a search for lower electronic states, in the DFT code (175 atoms): 57 s on one H200."]}